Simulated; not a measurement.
{"material": "Hf0.5Zr0.5O2 with La on 12.5% of the cation sites, Ti on 6.25% of the cation sites and compensating vacancies on 3.12% of the O sites, stress-free", "series": ["Hf0.5Zr0.5O2 with 4 X on cation sites, 2 Ti on cation sites and 2 anion vacancies, in a cell of 32 formula units, stress-free: the element X changes", "Hf0.5Zr0.5O2 with 4 La on cation sites, 2 X on cation sites and 2 anion vacancies, in a cell of 32 formula units, stress-free: the element X changes", "Hf0.5Zr0.5O2 with 2n La on cation sites, n Ti on cation sites and n anion vacancies, in a cell of 32 formula units, stress-free: the number n changes", "Fluorite oxides with 4 La on cation sites, 2 Ti on cation sites and 2 anion vacancies, in a cell of 32 formula units, stress-free: the host changes"], "method": "Plane-wave PAW DFT in our DFT code, with static nuclei, in a neutral periodic cell of 32 formula units, Hf13Zr13La4Ti2O62. Structures were searched with the learned potential PET-MAD, which also proposed the steps, and relaxed on r²SCAN+rVV10's forces at the k-point (¼, ¼, ¼). Values in r²SCAN, PBEsol and LDA are each relaxed again in that functional, on its own lattice, and HSE06's are single points on the r²SCAN+rVV10 structures. Energies, gaps and charges are taken on four k-points that include Γ, after a search for lower electronic states, which also tries spin in the main method, and in the others if the gap is narrow. A gap is between the last filled and the first empty level there, a defect's included. The smooth cutoff is centred at 570 eV, or 510 eV in HSE06. The cell's edges are free and its angles held, but for the monoclinic phase's own. The polar phase's long axis is a, its polar and spacer layers alternate along b, and its polar axis is c. Space groups are those of the pure oxides. Each phase was tested for a plateau by relaxing its atoms further, towards 0.001 eV/Å, and then its cell if they moved, and any fall of over 0.5 meV per formula unit was kept. The cations are in one fixed quasi-random arrangement. Coordinations are Hoppe's effective ones, with their weighted bond lengths. PET-MAD tried each compensating vacancy or guest anion on each site in turn, separately in each stress-free phase. With several such vacancies that reaches only a few of their arrangements, so a phase's lowest one may lie several to tens of meV per formula unit under the one that is given. The search for the tetragonal phase leans against forms in which Hf and Zr lose their eighth bond, and of two searches for a sevenfold phase, one that keeps it whole is preferred to one that half collapses. Two cells' levels are lined up by the mean electrostatic potential at their O atoms. There is no vibrational, surface or interface energy.", "known_errors": ["The checks against measurements give mean differences, for r²SCAN+rVV10 unless another method is named. Our marks were set beforehand. A value's is in brackets, and changes between compositions or stresses have to be within 50% of their size, with 80% going the right way.", "The polar phase's lattice constants, against measured ones of HfO2 with Ce, Y or Zr and of ZrO2: 0.6% off on 16 values (mark 1%). This met our marks.", "The HSE06 gap, against a film of Hf0.5Zr0.5O2: 6% too high on 1 value (mark 10%). This met our marks.", "The tetragonal phase's energy over the monoclinic's at 0 K, against the heats of that change in hot HfO2 and ZrO2: 28% too high on 2 values (mark 30%); the change is 98% off. This missed our marks.", "Whether the dopants with which one lab found a high remanent polarisation (Y, La, Sr, Ba, Nd, Sm and Er) favour polar over monoclinic HfO2, at 6.25%, more than those with a low one (Al, Ga, In, Mg, Co and Ni): 42 of 42 pairs go the right way. This met our marks. The order within either group wasn't tested.", "Which way HfO2's phases move with more Y, Sr, Ba, Mg or Ce, against experiment: 5 of 6 go the right way. This met our marks. The wrong one is Mg's.", "Other dopants weren't checked, nor the effects of vacancies or strain.", "VASP's r²SCAN+rVV10 differs by 6% on 23 energies (of 36 meV per formula unit on average).", "In undoped crystals, on 33 energies (of 47 meV per formula unit on average), the differences from the RPA are 6% for r²SCAN+rVV10, 33% for r²SCAN, 13% for PBEsol, 35% for LDA and 50% for HSE06.", "A doped cell's stress-free phases are searched twice, the second time harder. So a lower form may remain.", "Another quasi-random arrangement of the dopants changed 84 energies between phases by 24% on average, and 28 meV per formula unit at most."], "doubts": ["Some of these results are doubtful; see the notes after them."], "energy_over_the_polar_phase_meV_per_formula_unit": {"monoclinic (P2₁/c)": {"r²SCAN+rVV10": -1.6, "r²SCAN": -12.5, "PBEsol": -12.3, "LDA": -2.5, "HSE06": -20.3, "methods_agree_on_the_sign": "too close to tell"}, "antipolar orthorhombic (Pbca)": {"r²SCAN+rVV10": -18.6, "r²SCAN": -14.7, "PBEsol": -13.8, "HSE06": -12.1, "methods_agree_on_the_sign": "yes among these, but there is no value in LDA"}, "tetragonal (P4₂/nmc)": {"r²SCAN+rVV10": -30.2, "r²SCAN": -25.6, "PBEsol": -30.3, "LDA": -40.4, "HSE06": -28.1, "methods_agree_on_the_sign": "yes"}}, "lowest_of_these": {"r²SCAN+rVV10": "tetragonal", "r²SCAN": "tetragonal", "PBEsol": "tetragonal", "LDA": "tetragonal", "HSE06": "tetragonal"}, "r²SCAN+rVV10_over_the_polar_phase_in_two_other_quasi_random_arrangements_searched_once_meV_per_formula_unit": [{"monoclinic": -36.3, "antipolar": -6.0, "tetragonal": -67.2}, {"monoclinic": 17.3, "antipolar": -36.1, "tetragonal": -62.6}], "changes": {"from": "Hf0.5Zr0.5O2, stress-free", "the monoclinic (P2₁/c) phase's energy over the polar phase's, in meV per formula unit": {"r²SCAN+rVV10": 37.3, "r²SCAN": 43.2, "PBEsol": 44.1, "LDA": 41.7, "HSE06": 45.3, "methods_agree_on_the_sign": "yes"}, "the antipolar orthorhombic (Pbca) phase's energy over the polar phase's, in meV per formula unit": {"r²SCAN+rVV10": -1.8, "r²SCAN": -1.7, "PBEsol": 0.2, "HSE06": -1.6, "methods_agree_on_the_sign": "too close to tell among these, but there is no value in LDA"}, "the tetragonal (P4₂/nmc) phase's energy over the polar phase's, in meV per formula unit": {"r²SCAN+rVV10": -84.1, "r²SCAN": -82.0, "PBEsol": -80.8, "LDA": -79.6, "HSE06": -82.3, "methods_agree_on_the_sign": "yes"}, "the polar phase's gap, in eV": {"r²SCAN+rVV10": -1.43, "r²SCAN": -1.44, "PBEsol": -1.26, "LDA": -1.28, "HSE06": -1.3, "methods_agree_on_the_sign": "yes"}, "the polar phase's last filled and first empty levels, in eV": {"HSE06": [0.04, -1.26]}}, "phases": {"polar orthorhombic (Pca2₁)": {"search": "PET-MAD relaxed 251 starts, of which 202 kept this phase, and r²SCAN+rVV10 refined 18.", "r²SCAN+rVV10": {"a_b_c_A": [5.273, 5.128, 5.145], "volume_per_cation_site_A3": 34.78, "by_element": {"La": {"coordination": 6.9, "bond_A": 2.415, "bader_charge_e": 2.15}, "Hf": {"coordination": 6.6, "bond_A": 2.13, "bader_charge_e": 2.72}, "Zr": {"coordination": 6.2, "bond_A": 2.133, "bader_charge_e": 2.67}, "Ti": {"coordination": 4.9, "bond_A": 1.93, "bader_charge_e": 2.31}, "O": {"coordination": 3.1, "bond_A": 2.125, "bader_charge_e": -1.34}}, "mean_anion_shifts_from_fluorite_A": {"tetragonal_along_a": 0.315, "polar_along_c": 0.215, "antipolar_along_c": 0.236}, "rms_shift_from_the_pure_phase_A": 0.28}, "r²SCAN": {"a_b_c_A": [5.295, 5.14, 5.161]}, "PBEsol": {"a_b_c_A": [5.262, 5.122, 5.137]}, "LDA": {"a_b_c_A": [5.196, 5.086, 5.093]}, "gap_eV": {"r²SCAN+rVV10": 3.15, "r²SCAN": 3.14, "PBEsol": 2.77, "LDA": 2.77, "HSE06": 4.42}, "lowest_sites_found": [{"what": "anion vacancy", "bonded_sites": ["Ti", "Ti", "Zr"], "nearest_dopant_A": 2.1, "nearest_vacancy_A": 5.2}, {"what": "anion vacancy", "bonded_sites": ["Hf", "La", "Zr", "Zr"], "nearest_dopant_A": 2.2, "nearest_vacancy_A": 5.2}]}, "monoclinic (P2₁/c)": {"search": "PET-MAD relaxed 187 starts, of which 172 kept this phase, and r²SCAN+rVV10 refined 18.", "r²SCAN+rVV10": {"a_b_c_A": [5.341, 5.164, 5.213], "angles_deg": [90.0, 90.0, 98.2], "volume_per_cation_site_A3": 35.58, "by_element": {"La": {"coordination": 6.4, "bond_A": 2.391, "bader_charge_e": 2.15}, "Hf": {"coordination": 6.5, "bond_A": 2.123, "bader_charge_e": 2.71}, "Zr": {"coordination": 6.4, "bond_A": 2.138, "bader_charge_e": 2.67}, "Ti": {"coordination": 5.3, "bond_A": 1.969, "bader_charge_e": 2.33}, "O": {"coordination": 3.2, "bond_A": 2.129, "bader_charge_e": -1.34}}}, "r²SCAN": {"a_b_c_A": [5.365, 5.183, 5.219], "angles_deg": [90.0, 90.0, 98.4]}, "PBEsol": {"a_b_c_A": [5.334, 5.162, 5.207], "angles_deg": [90.0, 90.0, 98.6]}, "LDA": {"a_b_c_A": [5.28, 5.117, 5.171], "angles_deg": [90.0, 90.0, 98.6]}, "gap_eV": {"r²SCAN+rVV10": 3.32, "r²SCAN": 3.33, "PBEsol": 2.94, "LDA": 2.93, "HSE06": 4.56}, "last_filled_and_first_empty_levels'_shifts_from_the_polar_phase_eV": {"HSE06": [0.14, 0.28]}, "lowest_sites_found": [{"what": "anion vacancy", "bonded_sites": ["Hf", "La", "Ti"], "nearest_dopant_A": 2.0, "nearest_vacancy_A": 8.6}, {"what": "anion vacancy", "bonded_sites": ["Hf", "La", "Zr"], "nearest_dopant_A": 2.1, "nearest_vacancy_A": 8.6}]}, "antipolar orthorhombic (Pbca)": {"search": "PET-MAD relaxed 203 starts, of which 182 kept this phase, and r²SCAN+rVV10 refined 5.", "r²SCAN+rVV10": {"a_b_c_A": [5.281, 5.071, 5.154], "volume_per_cation_site_A3": 34.51, "by_element": {"La": {"coordination": 7.2, "bond_A": 2.436, "bader_charge_e": 2.15}, "Hf": {"coordination": 6.6, "bond_A": 2.127, "bader_charge_e": 2.72}, "Zr": {"coordination": 6.5, "bond_A": 2.139, "bader_charge_e": 2.68}, "Ti": {"coordination": 4.8, "bond_A": 1.938, "bader_charge_e": 2.31}, "O": {"coordination": 3.2, "bond_A": 2.128, "bader_charge_e": -1.34}}}, "r²SCAN": {"a_b_c_A": [5.292, 5.087, 5.169]}, "PBEsol": {"a_b_c_A": [5.267, 5.069, 5.145]}, "gap_eV": {"r²SCAN+rVV10": 3.55, "r²SCAN": 3.55, "PBEsol": 3.18, "HSE06": 4.81}, "last_filled_and_first_empty_levels'_shifts_from_the_polar_phase_eV": {"HSE06": [-0.01, 0.38]}, "lowest_sites_found": [{"what": "anion vacancy", "bonded_sites": ["Hf", "La", "Zr"], "nearest_dopant_A": 2.0, "nearest_vacancy_A": 5.3}, {"what": "anion vacancy", "bonded_sites": ["Hf", "Hf", "La"], "nearest_dopant_A": 2.0, "nearest_vacancy_A": 5.3}]}, "tetragonal (P4₂/nmc)": {"search": "PET-MAD relaxed 283 starts, of which 190 kept this phase, and r²SCAN+rVV10 refined 18.", "r²SCAN+rVV10": {"a_b_c_A": [5.153, 5.205, 5.133], "volume_per_cation_site_A3": 34.42, "by_element": {"La": {"coordination": 7.8, "bond_A": 2.441, "bader_charge_e": 2.15}, "Hf": {"coordination": 6.5, "bond_A": 2.131, "bader_charge_e": 2.72}, "Zr": {"coordination": 6.8, "bond_A": 2.157, "bader_charge_e": 2.69}, "Ti": {"coordination": 4.6, "bond_A": 1.902, "bader_charge_e": 2.32}, "O": {"coordination": 3.2, "bond_A": 2.142, "bader_charge_e": -1.35}}, "rms_shift_from_the_pure_phase_A": 0.38, "share_of_Hf_and_Zr_with_eight_bonds_of_those_that_vacancies_allow": 0.36}, "r²SCAN": {"a_b_c_A": [5.166, 5.223, 5.147]}, "PBEsol": {"a_b_c_A": [5.143, 5.193, 5.125]}, "LDA": {"a_b_c_A": [5.101, 5.141, 5.083]}, "gap_eV": {"r²SCAN+rVV10": 3.6, "r²SCAN": 3.63, "PBEsol": 3.19, "LDA": 3.17, "HSE06": 4.86}, "last_filled_and_first_empty_levels'_shifts_from_the_polar_phase_eV": {"HSE06": [-0.03, 0.41]}, "lowest_sites_found": [{"what": "anion vacancy", "bonded_sites": ["Hf", "Hf", "Ti", "Zr"], "nearest_dopant_A": 2.4, "nearest_vacancy_A": 5.8}, {"what": "anion vacancy", "bonded_sites": ["Hf", "Zr", "Zr", "Zr"], "nearest_dopant_A": 4.2, "nearest_vacancy_A": 5.8}]}, "non-polar orthorhombic (Pbcn)": {"search": "PET-MAD relaxed 395 starts, of which 19 kept this phase, and r²SCAN+rVV10 refined 4.", "not_found": "In r²SCAN+rVV10 it relaxed to a structure nearer to the tetragonal phase. It ended 0.43 Å rms from the pure tetragonal phase, with 5 atoms over 0.7 Å from its sites, and 23% of the way to the polar phase. That end lies at +5.7 meV per formula unit from the polar phase."}}, "r²SCAN+rVV10_structure_of_the_polar_phase": {"cell_A": [[10.546, 0.0, 0.0], [0.0, 10.257, 0.0], [0.0, 0.0, 10.29]], "fractional_positions": {"La": "0.9976 0.0070 0.0109; 0.4970 0.4915 0.5091; 0.4975 0.7557 0.7580; 0.7420 0.4844 0.2431", "Hf": "0.0113 0.0073 0.4922; 0.9836 0.2448 0.7360; 0.0136 0.5182 0.4991; 0.9792 0.7429 0.2471; 0.2630 0.2393 0.4953; 0.2637 0.7498 0.5039; 0.4835 0.2359 0.7551; 0.5090 0.5037 0.9983; 0.4834 0.7336 0.2515; 0.7311 0.0136 0.7401; 0.7688 0.2458 0.9869; 0.7678 0.2360 0.4907; 0.7631 0.7314 0.9924", "Zr": "0.0298 0.2806 0.2693; 0.0204 0.5058 0.9862; 0.9785 0.7467 0.7462; 0.2377 0.0018 0.2567; 0.2258 0.0124 0.7459; 0.2583 0.2374 0.9841; 0.2337 0.5150 0.7426; 0.2655 0.7466 0.0013; 0.5332 0.0058 0.0150; 0.5064 0.0093 0.4989; 0.7411 0.9842 0.2735; 0.7413 0.4994 0.7533; 0.7597 0.7332 0.5008", "Ti": "0.2235 0.5450 0.2528; 0.4898 0.2360 0.2637", "O": "0.1530 0.1498 0.1347; 0.1189 0.1437 0.3804; 0.1287 0.1475 0.6202; 0.1146 0.1545 0.8688; 0.1262 0.4136 0.1532; 0.1575 0.4035 0.3968; 0.0742 0.4068 0.6583; 0.1781 0.4019 0.9069; 0.1334 0.6563 0.1305; 0.1146 0.6481 0.3707; 0.1263 0.6490 0.6189; 0.1131 0.6402 0.8707; 0.0706 0.9106 0.2003; 0.1762 0.9115 0.4319; 0.0559 0.9133 0.6697; 0.1788 0.8998 0.9154; 0.4083 0.1375 0.1294; 0.3629 0.1001 0.3798; 0.3777 0.1229 0.6209; 0.3601 0.1049 0.8730; 0.3887 0.3378 0.3655; 0.3296 0.3599 0.6454; 0.4196 0.3420 0.9224; 0.3713 0.5842 0.1370; 0.3479 0.6185 0.3702; 0.3615 0.6205 0.6307; 0.3611 0.6046 0.8881; 0.3174 0.8388 0.1848; 0.4317 0.8395 0.4299; 0.3098 0.8641 0.6626; 0.4292 0.8504 0.9622; 0.7072 0.1001 0.1089; 0.6088 0.1308 0.3586; 0.6345 0.1602 0.6171; 0.6127 0.1463 0.8781; 0.5498 0.3668 0.1604; 0.6579 0.3705 0.4147; 0.5738 0.4015 0.7161; 0.6838 0.4103 0.9519; 0.6155 0.6430 0.1208; 0.6183 0.6540 0.3738; 0.6489 0.6268 0.6266; 0.6260 0.6263 0.8837; 0.5692 0.9056 0.1906; 0.6760 0.9103 0.4465; 0.5593 0.9490 0.6803; 0.6755 0.8969 0.9118; 0.8731 0.1150 0.3571; 0.8818 0.1047 0.6140; 0.8570 0.1220 0.8593; 0.8812 0.3010 0.1419; 0.9153 0.3640 0.4085; 0.8243 0.3437 0.6541; 0.9256 0.3562 0.8951; 0.8952 0.6093 0.1151; 0.8747 0.6184 0.3774; 0.8867 0.6090 0.6241; 0.8669 0.6032 0.8718; 0.8248 0.8450 0.1588; 0.9132 0.8580 0.4087; 0.8075 0.8435 0.6735; 0.9193 0.8303 0.9147"}}, "notes_on_the_results": {"doubts": ["In LDA, the antipolar phase distorted past our own limits for counting it as that phase. It ended 0.36 Å rms from the pure antipolar phase, with 7 atoms over 0.7 Å from its sites, and 22% of the way to another variant of it.", "The cell that is listed as tetragonal is so only on average. It has distorted with the cell's own period, and only 36% of the Hf and Zr that could have eight bonds keep them. An undistorted tetragonal phase would lie higher."]}, "run_times": ["one phase's search with PET-MAD, and its r²SCAN+rVV10 relaxations in our DFT code, 20 runs (94 atoms): 533 to 5,678 s each on 8 vCPUs (AMD EPYC, Intel Xeon).", "tighter r²SCAN+rVV10 relaxations of the phases in our DFT code, 12 runs (94 atoms): 64 to 242 s each on 8 vCPUs (Intel Xeon).", "r²SCAN+rVV10 single points in our DFT code, with a search for lower electronic states and Bader charges (94 atoms): 2,985 s on 8 vCPUs (Intel Xeon).", "the phases, bands and saddle relaxed again in r²SCAN, in our DFT code, with steps from PET-MAD (94 atoms): 3,606 s on 8 vCPUs (Intel Xeon).", "tighter r²SCAN relaxations of the phases in our DFT code (94 atoms): 277 s on 8 vCPUs (Intel Xeon).", "r²SCAN single points in our DFT code, with a search for lower electronic states (94 atoms): 1,013 s on 8 vCPUs (Intel Xeon).", "the phases, bands and saddle relaxed again in PBEsol, in our DFT code, with steps from PET-MAD (94 atoms): 3,985 s on 8 vCPUs (Intel Xeon).", "tighter PBEsol relaxations of the phases in our DFT code (94 atoms): 205 s on 8 vCPUs (Intel Xeon).", "PBEsol single points in our DFT code, with a search for lower electronic states (94 atoms): 307 s on 8 vCPUs (Intel Xeon).", "the phases, bands and saddle relaxed again in LDA, in our DFT code, with steps from PET-MAD (94 atoms): 4,515 s on 8 vCPUs (Intel Xeon).", "tighter LDA relaxations of the phases in our DFT code (94 atoms): 232 s on 8 vCPUs (Intel Xeon).", "LDA single points in our DFT code, with a search for lower electronic states (94 atoms): 909 s on 8 vCPUs (Intel Xeon).", "HSE06 single points in our DFT code, with a search for lower electronic states (94 atoms): 4,307 s on 16 vCPUs (Intel Xeon).", "r²SCAN+rVV10 single points in our DFT code, with a search for lower electronic states, 2 runs (94 atoms): 255 to 747 s each on 8 vCPUs (Intel Xeon)."]}